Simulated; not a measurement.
{"formula": "BaGe2Te4", "space_group": "I4/m", "property": "Bader charges", "method": {"name": "r²SCAN+rVV10, with Bader's analysis of the density", "program": "our DFT code", "known_error": "In our tests on over 100 crystals, our DFT code's and VASP's mean charges of an element differed by 0.01 e in the median, and by about 0.3 e at most, in perchlorates, where our DFT code's match a calculation with all the electrons."}, "notes": ["A Bader charge is not an oxidation state: in a salt it's usually smaller, and in an alloy it also counts how the atoms share the space.", "Our own script averages the atoms' charges, and gives any maximum of the density on a bond between two like atoms of a non-metal or metalloid to those atoms.", "Electrons between the atoms, as in an electride, count as an atom's unless the density has a maximum there.", "The values leave out spin–orbit coupling."], "structure": {"cell": {"a": 8.59, "c": 6.553}, "sites": [["Ba", "2a", 0, 0, 0], ["Ge", "4d", 0, 0.5, 0.25], ["Te", "8h", 0.2072, 0.3559, 0]], "relaxed_in": "r²SCAN+rVV10", "starting_structure": "a calculated one from the Alexandria database"}, "values": {"mean_charges_e": {"Ba": 1.48, "Ge": 0.36, "Te": -0.55}, "mean_basin_volumes_Å3": {"Ba": 32.1, "Ge": 20.7, "Te": 42.1}}, "ground_state": {"method": "r²SCAN+rVV10", "program": "our DFT code", "energy_above_hull_meV_per_atom": 123, "magnetic_order": "none"}, "run_times": {"this_property": ["Our DFT code, r²SCAN+rVV10 single point with Bader charges (7 atoms, 360 k-points): 39 s on 4 vCPUs (Intel Xeon)."]}}